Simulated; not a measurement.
{"formula": "Sr3Ca12Al", "space_group": "P4/mmm", "property": "Bader charges", "method": {"name": "r²SCAN, with Bader's analysis of the density", "program": "our DFT code", "known_error": "In our tests on over 100 crystals, our DFT code's and VASP's mean charges of an element differed by 0.01 e in the median, and by about 0.3 e at most, in perchlorates, where our DFT code's match a calculation with all the electrons."}, "notes": ["Sites are numbered by element in the order of the structure's list, and are given only where an element's atoms differ by 0.05 e or more.", "A Bader charge is not an oxidation state: in a salt it's usually smaller, and in an alloy it also counts how the atoms share the space.", "Our own script averages the atoms' charges, and gives any maximum of the density on a bond between two like atoms of a non-metal or metalloid to those atoms.", "Electrons between the atoms, as in an electride, count as an atom's unless the density has a maximum there."], "values": {"mean_charges_e": {"Sr": 0.86, "Ca": 0.04, "Al": -3.09}, "charges_of_unlike_sites_e": {"Ca1": -0.49, "Ca2": -1.01, "Ca3": 0.25, "Ca4": -0.28, "Ca5": 0.66}, "mean_basin_volumes_Å3": {"Sr": 32.4, "Ca": 42.4, "Al": 72.5}}, "structure": {"cell": {"a": 5.599, "c": 21.65}, "sites": [["Sr", "1a", 0, 0, 0], ["Sr", "2g", 0, 0, 0.2678], ["Ca", "1c", 0.5, 0.5, 0], ["Ca", "1d", 0.5, 0.5, 0.5], ["Ca", "2h", 0.5, 0.5, 0.2715], ["Ca", "4i", 0, 0.5, 0.1346], ["Ca", "4i", 0, 0.5, 0.4026], ["Al", "1b", 0, 0, 0.5]], "relaxed_in": "r²SCAN", "starting_structure": "a calculated one from the Alexandria database"}, "ground_state": {"method": "r²SCAN", "program": "our DFT code", "energy_above_hull_meV_per_atom": 50, "magnetic_order": "none"}, "run_times": {"this_property": ["Our DFT code, r²SCAN single point with Bader charges (16 atoms, 243 k-points): 20 s on 16 vCPUs (AMD EPYC)."]}}